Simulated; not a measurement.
{"formula": "NbMnGaC", "space_group": "P-3m1", "property": "plasma frequency and Fermi velocity", "method": {"name": "r²SCAN", "program": "The DFT code and BoltzTraP2 26.3.1", "known_error": "In our tests on 28 metals, its plasma frequencies missed the measured ones by 13% in the median and were mostly too high, most of all in the magnets Fe and FeSn, at 1.7 and 2.6 times the measured."}, "notes": ["BoltzTraP2 interpolated the bands from 236 irreducible k-points. The sums over the Fermi surface are at 300 K, without spin–orbit coupling. The plasma frequency is Drude's, unscreened. All electrons are taken to have one mean free path λ, which isn't calculated. Correlations that make electrons heavier are left out.", "These are the figures of the magnetic order that is given, and can change much with that order.", "The remaining notes are on the crystal's structure and ground state.", "r²SCAN can give a metal moments that are too large, or that the real one lacks, and can choose the wrong order."], "values": {"plasma_frequency_eV": 3.68, "rms_fermi_velocity_1e5_m_per_s": 4.07, "resistivity_times_mean_free_path_1e-16_ohm_m2": 17.0, "lowest_plasma_frequency_eV": 2.06, "highest_plasma_frequency_eV": 4.26, "resistivity_times_mean_free_path_along_best_axis_1e-16_ohm_m2": 12.8, "resistivity_times_mean_free_path_along_worst_axis_1e-16_ohm_m2": 50.7, "spin_polarisation_of_current_percent": 7}, "structure": {"cell": {"a": 3.04, "c": 13.009}, "sites": [["Nb", "2d", "1/3", "2/3", 0.0974], ["Mn", "2d", "1/3", "2/3", 0.4235], ["Ga", "2d", "1/3", "2/3", 0.7327], ["C", "1a", 0, 0, 0], ["C", "1b", 0, 0, 0.5]], "relaxed_in": "r²SCAN", "starting_structure": "a calculated one from the Open Quantum Materials Database"}, "ground_state": {"method": "r²SCAN", "program": "dft", "energy_above_hull_meV_per_atom": 85, "magnetic_order": "ferromagnetic"}, "notes_on_the_results": {"notes": ["The plasma frequency is 4.26 eV in the ab plane and 2.06 along c, with a root mean square of 3.68.", "The resistivity times λ is 12.8 × 10⁻¹⁶ Ω m² in the ab plane and 50.7 along c, with a harmonic mean of 17.0.", "The mean plasma frequency is 2.69 eV for the majority spin and 2.50 eV for the minority spin, which add in squares. In these sums the two spins have 0.13 and 0.27 states per eV and atom, with root-mean-square velocities of 5.22 and 3.38 × 10⁵ m/s. With one relaxation time, the current's spin polarisation is 7%, in favour of the majority spin."]}, "run_times": {"this_property": ["r²SCAN single point with band energies, 3 runs (8 atoms, 972 k-points, spin-polarised): from 12 s (bands at 100 k-points) to 18 s (bands at 320 k-points) on 16 vCPUs (AMD EPYC), summing to 43 s.", "BoltzTraP2, band interpolation and Boltzmann transport, 2 runs (8 atoms): 10 s (9 bands, 100 irreducible k-points) and 11 s (10 bands, 236 irreducible k-points) on 4 vCPUs (AMD EPYC).", "Together these used 13 vCPU-minutes."]}}